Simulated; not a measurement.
{"formula": "Ta7W", "space_group": "R-3m", "property": "relaxed structure and formation energy", "method": {"name": "r²SCAN", "program": "dft", "known_error": "On alloys and other crystals with few anions or none in our tests, it missed measured formation enthalpies by 0.05 eV per atom and volumes by 1.5% on average. Its competing phases and elements may have used any of our builds. Put on one zero, their energies agreed within 0.13 meV per atom in nine of ten, but about one magnetic run in fifty ended in another state."}, "notes": ["A learned potential took the relaxation's first steps, and DFT finished it. No distortion of lower symmetry was looked for, except any that an order of spins or orbitals brings, so the crystal may be unstable against one.", "The values with spin–orbit coupling rest on a further run, with no atom moved. All the others leave it out.", "The hull is built from a list of measured and predicted phases of these elements, in the same method. Most of those were relaxed by a learned potential and then loosely by DFT, which in a few left the potential's cell as it was.", "In our tests the cohesive energies of 22 transition metals missed by 0.4 eV per atom on average, and a compound carries its elements' errors in proportion.", "The states at the Fermi level are averaged over about 0.1 eV.", "A label such as Ta1 counts that element's sites, in the structure's order.", "The formation energy is relative to bcc Ta and bcc W.", "Our list of phases has no other structure of this formula, so none was compared."], "values": {"formation_energy_eV_per_atom": -0.02, "energy_above_hull_meV_per_atom": 17, "cohesive_energy_eV_per_atom": 7.98, "band_gap_eV": 0.0, "states_at_fermi_level_per_eV_per_atom": 1.12, "unenhanced_sommerfeld_coefficient_mJ_per_K2_per_mol_of_atoms": 2.65, "density_g_per_cm3": 16.98, "volume_Å3_per_atom": 17.73, "magnetic_order": "none", "formation_energy_with_spin_orbit_eV_per_atom": -0.019, "band_gap_with_spin_orbit_eV": 0.0, "states_at_fermi_level_with_spin_orbit_per_eV_per_atom": 1.15, "dimensions_of_bonding": 3, "is_polar": false, "nearest_neighbours_Å": {"Ta–W": 2.8}, "neighbours": {"Ta1": "1 W at 2.84 Å and 13 Ta (7 at 2.87 to 2.90 and 6 at 3.25 to 3.32 Å)", "Ta2": "3 W (1 at 2.80, 1 at 3.26 and 1 at 3.32 Å) and 11 Ta (7 at 2.82 to 2.87 and 4 at 3.25 to 3.32 Å)", "Ta3": "1 W at 2.82 Å and 13 Ta (7 at 2.84 to 2.89 and 6 at 3.25 to 3.32 Å)", "W": "13 Ta (7 at 2.80 to 2.84 and 6 at 3.26 to 3.32 Å) and 1 W at 2.81 Å"}, "lowest_mixture_of_other_formulas": [{"formula": "Ta3W", "space_group": "Immm", "share_of_atoms": 0.5, "formation_energy_eV_per_atom": -0.064, "structure_is_from": "Alexandria"}, {"formula": "Ta", "space_group": "P-42_1m", "share_of_atoms": 0.5, "formation_energy_eV_per_atom": -0.01, "lies_below_the_elements_reference": true, "structure_is_from": "the Materials Project"}], "energy_above_that_mixture_meV_per_atom": 17}, "structure": {"cell": {"a": 9.286, "c": 11.396}, "sites": [["Ta", "6c", 0, 0, 0.1272], ["Ta", "18h", 0.1648, 0.8352, 0.4574], ["Ta", "18h", 0.1646, 0.8354, 0.7076], ["W", "6c", 0, 0, 0.3768]], "relaxed_in": "r²SCAN", "before_relaxation": {"source": "a calculated one from the Alexandria database", "space_group": "R-3m", "cell": {"a": 9.32, "c": 11.442}, "sites": [["Ta", "6c", 0, 0, 0.127], ["Ta", "18h", 0.1649, 0.8351, 0.4575], ["Ta", "18h", 0.1648, 0.8352, 0.7076], ["W", "6c", 0, 0, 0.3766]]}}, "notes_on_the_results": {"notes": ["The relaxed crystal is itself among the listed phases, one from Alexandria.", "No lower state came from starting with parallel or opposed spins."]}, "run_times": {"relaxation_and_ground_state": ["The learned potential PET-MAD, first guess at the structure, which DFT may not use (16 atoms): 10 s on 4 vCPUs (Intel Xeon).", "r²SCAN single point, 19 runs (16 atoms): from 10 s (108 k-points, light settings) to 27 s (108 k-points, spin-polarised, light settings) on 4 vCPUs (AMD EPYC), summing to 6.1 min.", "r²SCAN single point (16 atoms, 500 k-points): 13 s on 16 vCPUs (AMD EPYC).", "r²SCAN relaxation (16 atoms, 128 k-points, 5 steps): 11 s on 16 vCPUs (AMD EPYC).", "r²SCAN single point with band energies (16 atoms, 196 k-points, bands at 100 k-points): 14 s on 16 vCPUs (AMD EPYC).", "r²SCAN single point with density of states (16 atoms, 80 k-points, 640-point k-mesh for the density of states): 10 s on 16 vCPUs (AMD EPYC).", "r²SCAN+SOC single point with density of states (16 atoms, 80 k-points, 640-point k-mesh for the density of states): 34 s on 16 vCPUs (AMD EPYC).", "Together these used 47 vCPU-minutes."]}}